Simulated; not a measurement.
{"formula": "Y3BO6", "space_group": "Cmc2_1", "property": "refractive index and optical absorption", "method": {"name": "r²SCAN by independent particles, moved to HSE06's gap, without excitons, local fields, phonons or spin–orbit coupling", "program": "dft", "known_error": "In our tests on 54 crystals with direct gaps over 1.2 eV, it missed the refractive index measured below the gap by 3% on average, while Abbe numbers were about a quarter too high, and absorption near the edge was often only half the measured."}, "notes": ["The onsets share the error of HSE06's gap. In our tests on 19 crystals other than halides to which it gave over 6 eV, HSE06 missed the measured gap, mostly an edge of absorption, by 0.65 eV on average, and was usually too narrow.", "Coordinates of k are in the reciprocal axes of the conventional cell.", "The remaining notes are on the crystal's structure and ground state.", "The gap in r²SCAN is typically 20 to 30% too narrow, by our tests."], "values": {"refractive_index_at_long_wavelengths": 1.88, "electronic_permittivity": 3.54, "refractive_index_at_589_nm": 1.91, "refractive_index_at_589_nm_by_polarisation": {"along a": 1.92, "along b": 1.89, "along c": 1.91}, "birefringence_at_long_wavelengths": 0.028, "birefringence_at_589_nm": 0.03, "abbe_number": 53, "onset_of_direct_absorption_at_1_per_μm_eV": 6.44, "onset_above_band_gap_eV": 0.36, "onset_of_direct_absorption_at_10_per_μm_eV": 6.77, "direct_absorption_at_589_nm_per_μm": 0, "efficiency_of_an_ideal_solar_cell_0.5_μm_thick_by_direct_absorption_percent": 0.0}, "structure": {"cell": {"a": 8.702, "b": 10.907, "c": 5.128}, "sites": [["Y", "4a", 0, 0.1056, 0], ["Y", "8b", 0.1909, 0.3914, 0.0447], ["B", "4a", 0, 0.3064, 0.5963], ["O", "4a", 0, 0.2946, 0.3039], ["O", "4a", 0, 0.4368, 0.6981], ["O", "8b", 0.1381, 0.2452, 0.7203], ["O", "8b", 0.1604, 0.0138, 0.2759]], "relaxed_in": "r²SCAN", "starting_structure": "a calculated one from the Alexandria database"}, "ground_state": {"method": "r²SCAN", "program": "dft", "energy_above_hull_meV_per_atom": 76, "magnetic_order": "none"}, "notes_on_the_results": {"notes": ["Every transition is moved up by 1.12 eV, which makes the least direct gap 6.13 eV, as in HSE06. The band gap in HSE06 is 6.09 eV, and without phonons nothing is absorbed between the two.", "The transition across r²SCAN's least direct gap, at the zone-boundary point k = (0, 1, 0), is weak: its Kane energy 2|p|²/m is 0.08 eV, as a mean over polarisations (0.00 along a, 0.00 along b and 0.24 along c). The first transition at that point whose mean Kane energy is 1 eV or more lies 1.83 eV higher.", "Direct absorption that is under 1 per μm, but can still matter in a thick piece, begins at the least direct gap of 6.13 eV.", "Some polarisation reaches 1 per μm at 6.31 eV, and at 6.65 eV all of them do, a spread of 0.34 eV. By axis, it is first reached at 6.48 eV along a, 6.65 eV along b and 6.31 eV along c.", "Up to 13 eV, the mean ε₂, smoothed by 0.1 eV, has a peak of 5.5 at 10.7 eV."]}, "run_times": {"this_property": ["HSE06 single point with band energies (20 atoms, 36 k-points, bands at 7 k-points): 27 s on 16 vCPUs (AMD EPYC).", "r²SCAN single point with independent-particle optics (20 atoms, 80 k-points, 20-point k-mesh for the optics, 157 bands, k·p interpolation between the k-points): 62 s on 4 vCPUs (AMD EPYC).", "r²SCAN single point with independent-particle optics (20 atoms, 80 k-points, 1 k-point for the optics, 66 empty bands): 30 s on 4 vCPUs (AMD EPYC).", "Together these used 13 vCPU-minutes."]}}